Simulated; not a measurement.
{"formula": "Ca3Al2Si3O12", "space_group": "Ia-3d", "property": "sound speeds, the Debye temperature, and rough estimates of the thermal conductivity", "method": {"name": "Christoffel's equation for sound, starting from the crystal as relaxed in revPBE", "program": "dft", "run_in": "revPBE", "by_quantity": ["Debye temperature, longitudinal speed of sound, transverse speed of sound: revPBE, from the elastic constants"], "in_general": "The elastic constants, from strained cells in the ground state's own method, give the speeds and the Debye temperature. Cahill's model gives the conductivity of a glass, and Slack's formula a rough one for the crystal, with no scattering calculated and the anharmonicity guessed from Poisson's ratio. In our test on 51 measured crystals, with r²SCAN's elastic constants, Slack's was typically off by a factor of 2.6, either way. The ground state's own program gives the stresses. Our own scripts fit the elastic constants to them, and apply the published formulas."}, "values": {"longitudinal_sound_speed_of_a_polycrystal_in_km/s": 8.82, "shear_sound_speed_of_a_polycrystal_in_km/s": 5.19, "Debye_mean_of_the_sound_speeds_in_km/s": 5.76, "highest_sound_speed_in_any_direction_in_km/s": 8.89, "lowest_sound_speed_in_any_direction_in_km/s": 5.14, "acoustic_impedance_of_a_polycrystal_in_MRayl": 30.2, "Debye_temperature_from_the_elastic_constants_in_K": 772, "least_lattice_thermal_conductivity_at_300_K_by_Cahill's_model_in_W/(m_K)": 1.53, "lattice_thermal_conductivity_at_300_K_by_Slack's_formula_in_W/(m_K)": 6.5}, "structure": {"cell": {"a": 12.047}, "sites": [["Ca", "24c", 0.125, 0, 0.25], ["Al", "16a", 0, 0, 0], ["Si", "24d", 0.375, 0, 0.25], ["O", "96h", 0.038, 0.0442, 0.6516]], "relaxed_in": "revPBE", "starting_structure": "a measured one from the Crystallography Open Database"}, "notes_on_the_results": {"notes": ["Sound, from the elastic constants by the DFT code's revPBE: in a polycrystal 8.82 km/s lengthwise and 5.19 in shear, from a bulk modulus of 143 GPa, a shear modulus of 92.3 GPa and a density of 3.42 g/cm³. Its acoustic impedance is 30.2 MRayl.", "The three waves' speeds in km/s are 8.89, 5.14 and 5.14 along a. Over all directions they range from 5.14 to 8.89.", "Debye temperature: 772 K, from a mean speed of 5.76 km/s, which is over the single crystal's directions and weights the slowest waves most.", "Cahill's model gives 1.53 W/(m K) at 300 K for the conductivity that its lattice would have as a glass, which is roughly the least that it could have.", "Slack's formula gives 6.5 W/(m K) at 300 K, for 80 atoms in the primitive cell and a Grüneisen parameter of 1.43, which is only guessed from Poisson's ratio, 0.23. No scattering of phonons was calculated."]}, "run_times": {"this_calculation": ["revPBE relaxation in a fixed cell for the elastic constants, 3 runs (80 atoms, 3×3×3 k-mesh): from 10 s (3 steps) to 43 s (5 steps) on 16 vCPUs, summing to 77 s."]}}